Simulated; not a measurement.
{"formula": "Sr2ZrSnO6", "space_group": "Fm-3m", "property": "surface energy and band edges", "of": {"face": "(1 1 1)", "termination": "half a plane of Zr, with SrO3 at 1.19 Å beneath it as cut"}, "method": {"name": "r²SCAN on a slab", "program": "dft"}, "notes": ["The cut leaves half of one plane on each side, and a face that ends in a whole plane can have very different values.", "The cut breaks 20.6 Sr–O (2.90 Å) and 10.3 Zr–O (2.07 Å) bonds per nm², for the two new faces together.", "The slab is bare and stoichiometric. A learned potential (PET-OMat) chose its cut and starting positions, from which r²SCAN relaxed it, with its middle held.", "The values leave out spin–orbit coupling.", "The remaining notes are on the crystal's structure and ground state.", "The gap in r²SCAN is typically 20 to 30% too narrow, by our tests."], "caution": "Some of these results are doubtful; see the notes after them.", "structure": {"cell": {"a": 8.204}, "sites": [["Sr", "8c", 0.25, 0.25, 0.25], ["Zr", "4a", 0, 0, 0], ["Sn", "4b", 0.5, 0.5, 0.5], ["O", "24e", 0.2518, 0, 0]], "relaxed_in": "r²SCAN", "starting_structure": "a calculated one from the Materials Project", "slab": {"atoms": 60, "thickness_A": 14.2, "surface_cell": {"a": 5.8, "b": 10.05, "gamma": 90.0}}}, "values": {"surface_energy_J_per_m2": null, "ionisation_energy_eV": null, "electron_affinity_eV": null}, "ground_state": {"method": "r²SCAN", "program": "dft", "energy_above_hull_meV_per_atom": 33, "magnetic_order": "none"}, "notes_on_the_results": {"notes": ["More than 3.5 Å below the face, neighbouring atoms move 0.6 Å against each other as the slab relaxes, so it may no longer be a piece of this crystal. So its figures are unreliable, and none is given as a value.", "The remaining notes are on the crystal's structure and ground state.", "The crystal lies 33 meV per atom above another structure of this formula, one from Alexandria in space group P2_1/c."], "on_the_method": {"known_error": "None applies, since it gives no value."}}, "run_times": {"this_property": ["The learned potential PET-OMat, first guess at the structure, which DFT may not use (10 atoms): 8 s on 4 vCPUs (AMD EPYC).", "The learned potential PET-OMat, screening and relaxations of candidate slabs, 4 runs (at most 128 atoms): from 1.9 min (1 face) to 3.9 min (8 faces) on 16 vCPUs, summing to 11 min.", "r²SCAN single point, 16 runs: from 11 s (50 atoms, 16 k-points, cell with vacuum) to 12 min (80 atoms, 60 k-points, cell with vacuum) on 16 vCPUs, summing to 33 min.", "r²SCAN single point, 9 runs: from 11 s (10 atoms, 96 k-points) to 3.0 min (10 atoms, 1,620 k-points) on 4 vCPUs (Intel Xeon), summing to 7.6 min.", "r²SCAN relaxation in a fixed cell, 6 runs (cell with vacuum): from 29 s (60 atoms, 6 k-points, 9 steps) to 7.8 min (100 atoms, 4 k-points, 17 steps) on 16 vCPUs, summing to 17 min.", "r²SCAN single point with band energies, 2 runs (cell with vacuum): 1.8 min (90 atoms, 6 k-points, bands at 17 k-points) and 2.4 min (160 atoms, 4 k-points, bands at 14 k-points) on 16 vCPUs.", "r²SCAN single point with band energies (10 atoms, 4×4×4 k-mesh, bands at 1 k-point): 12 s on 4 vCPUs (Intel Xeon).", "HSE06 single point with band energies (10 atoms, 4×4×4 k-mesh, bands at 1 k-point): 7 s on 16 vCPUs (AMD EPYC).", "HSE06 single point (60 atoms, 4 k-points, cell with vacuum): 1.7 min on 16 vCPUs (Intel Xeon).", "Together these used 18 vCPU-hours.", "These runs were for 8 cuts of its faces together."]}}